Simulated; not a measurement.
{"formula": "KGd2CuMo4O16", "space_group": "C2/c", "property": "effective masses", "method": {"name": "r²SCAN without spin–orbit coupling or phonons, as the bare bands' conductivity masses, averaged over each edge's carriers at 300 K", "program": "The DFT code and BoltzTraP2 26.3.1"}, "notes": ["A carrier's mass is the harmonic mean over directions.", "The distance to the next band is the least at one k-point, among the states within 0.1 eV of the edge.", "Spin–orbit coupling on its heavy atoms can change the masses markedly.", "The moments are held in their order, which a real crystal may have lost at 300 K. Another order, even of nearly the same energy, can halve or double a heavy mass.", "Values are capped at 50 mₑ. A heavier mass is only rough, and the interpolation's noise can make it far too light.", "The remaining notes are on the crystal's structure and ground state.", "The gap in r²SCAN is typically 20 to 30% too narrow, by our tests.", "r²SCAN can choose the wrong magnetic order, or give one to a crystal that really has none."], "caution": "Some of these results are doubtful; see the notes after them.", "structure": {"cell": {"a": 5.269, "b": 12.674, "c": 19.434, "beta": 93.38}, "sites": [["K", "4e", 0, 0.0319, 0.25], ["Gd", "8f", 0.0006, 0.1467, 0.4674], ["Cu", "4e", 0, 0.3118, 0.25], ["Mo", "8f", 0.0105, 0.2558, 0.6484], ["Mo", "8f", 0.018, 0.4388, 0.0929], ["O", "8f", 0.1053, 0.41, 0.3277], ["O", "8f", 0.1261, 0.1372, 0.8283], ["O", "8f", 0.1584, 0.3327, 0.043], ["O", "8f", 0.1767, 0.2385, 0.5685], ["O", "8f", 0.2261, 0.4528, 0.6025], ["O", "8f", 0.2323, 0.2932, 0.715], ["O", "8f", 0.2432, 0.0197, 0.5385], ["O", "8f", 0.2441, 0.3473, 0.8671]], "relaxed_in": "r²SCAN", "starting_structure": "a measured one from the Crystallography Open Database"}, "values": {"electron_mass_mₑ": 4.6, "electron_masses_by_direction_mₑ": {"at 6° from the normal to the bc plane": 3.5, "at 6° from c": 5.4, "along b": 5.6}, "electron_density_of_states_mass_mₑ": 3.3, "effective_density_of_conduction_states_at_300_K_per_cm3": 1.5e+20, "conduction_bottom_at": "Γ", "distance_to_the_next_conduction_band_of_its_spin_eV": 0.0, "hole_mass_mₑ": "over 50", "hole_masses_by_direction_mₑ": {"at 5° from the normal to the ab plane": "over 50", "at 5° from a": "over 50", "along b": "over 50"}, "hole_density_of_states_mass_mₑ": 19, "effective_density_of_valence_states_at_300_K_per_cm3": 2.1e+21, "valence_top_at": "Γ", "distance_to_the_next_valence_band_of_its_spin_eV": 0.0}, "ground_state": {"method": "r²SCAN", "program": "dft", "energy_above_hull_meV_per_atom": 0, "magnetic_order": "antiferromagnetic", "kind_of_order_is_decided_in_this_method": false}, "notes_on_the_results": {"notes": ["Holes, whose edge lies at Γ: 58 mₑ at 5° from the normal to the ab plane, 92 at 5° from a and 110 along b, with a harmonic mean of 81. Their density-of-states mass, with all bands and valleys, is 19.0 mₑ. At the edge's own wavevector, the next band of its spin lies 0.03 eV lower. Among the states within 0.1 eV of the edge, that vertical distance falls to zero.", "The gap of these bands, 1.17 eV, is well under HSE06's, 2.11, so their edges may be other states than the real ones, or have other shapes.", "The interpolation failed our checks on a uniform k-mesh of 96 points, so these masses are from one of 240, with any finer points near the band edges.", "The remaining notes are on the crystal's structure and ground state.", "The magnetic order is undecided, since the lowest states are too close to rank with confidence."], "on_the_method": {"known_error": "We have no test on magnets or on bands as narrow as its electrons' and holes', whose masses depend strongly on the functional, and whose real carriers often hop as small polarons."}}, "run_times": {"this_property": ["r²SCAN single point with band energies, 11 runs (48 atoms, 75 k-points, spin-polarised): from 1.7 min (bands at 33 k-points) to 11 min (bands at 320 k-points) on 16 vCPUs, summing to 64 min.", "BoltzTraP2, band interpolation and Boltzmann transport, 2 runs (48 atoms, 20 bands): 7 s (126 irreducible k-points) and 44 s (424 irreducible k-points) on 4 vCPUs (AMD EPYC).", "Together these used 17 vCPU-hours."]}}